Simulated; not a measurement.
{"formula": "Zr4NiAu", "space_group": "P4/mcc", "property": "electric field gradients and quadrupole couplings", "method": {"name": "r²SCAN", "program": "our DFT code", "known_error": "These runs use's own PAW data, which differ from the ground state's."}, "notes": ["The gradients are for atoms at rest. Vzz is the tensor's principal value of largest size. A coupling is the size of eQVzz/h, for the isotope's tabulated quadrupole moment Q (Stone, IAEA, INDC(NDS)-0833, 2021).", "Spin–orbit coupling is left out, which can move the gradients at and beside Au. In our tests it moved some heavy elements' by next to nothing, and Bi's in Bi₂Se₃ by over half."], "caution": "Some of these results are doubtful; see the notes after them.", "values": {"sites": {"Zr": {"Vzz_1e21_V_per_m2": 6.11, "asymmetry": 0.69, "isotope": "91Zr", "quadrupole_coupling_size_MHz": 26.0, "highest_NQR_line_MHz": 7.24}, "Ni": {"Vzz_1e21_V_per_m2": 2.17, "asymmetry": 0.0, "isotope": "61Ni", "quadrupole_coupling_size_MHz": 8.51, "highest_NQR_line_MHz": 4.26}, "Au": {"Vzz_1e21_V_per_m2": -2.44, "asymmetry": 0.0, "Vzz_axis": "along c (towards a neighbouring Au)", "isotope": "197Au", "quadrupole_coupling_size_MHz": 32.3, "highest_NQR_line_MHz": 16.1}}}, "structure": {"cell": {"a": 6.634, "c": 5.405}, "sites": [["Zr", "8m", 0.1483, 0.3291, 0], ["Ni", "2a", 0, 0, 0.25], ["Au", "2c", 0.5, 0.5, 0.25]], "relaxed_in": "r²SCAN", "starting_structure": "a calculated one from the Alexandria database"}, "ground_state": {"method": "r²SCAN", "program": "our DFT code", "energy_above_hull_meV_per_atom": 58, "magnetic_order": "none"}, "notes_on_the_results": {"notes": ["At Au, a coarser mesh of k-points changes the gradient by 6%.", "By Löwdin's projections in our DFT code, Au's d orbitals hold 9.50 electrons, and dxy + dx²−y² − (dxz + dyz)/2 − dz² is +0.01, with z along the axis of Vzz. These counts move charge from anions to cations, so they compare only between sites with like neighbours, and to about 0.03 electron. A positive imbalance makes Vzz more positive, but uneven p orbitals, which aren't counted, often outweigh it.", "The gradient at Au is less sure than the known error says. Those of linear gold(I) were 11 to 38% too small, and those of square-planar gold(III) up to 1.9 mm/s off, most of all where the measured one is near zero.", "The gradient at Ni is less sure than the known error says. In our repeats of gradients over 0.3 × 10²¹ V/m² that passed our other checks, our DFT code's and VASP's sizes differed by over a quarter at 17 of 48 sites of Ni, against 4% of the sites of most other elements.", "At Zr and Ni, a coarser mesh of k-points may change the gradient by up to a quarter, or by 0.04 × 10²¹ V/m² where it is small."]}, "run_times": {"this_property": ["Our DFT code, r²SCAN single point with electric field gradients (12 atoms, 768 k-points): 99 s on 4 vCPUs (Intel Xeon).", "Our DFT code, r²SCAN single point with electric field gradients on a coarser k-mesh as a check (12 atoms, 360 k-points): 56 s on 4 vCPUs (Intel Xeon).", "Our DFT code, r²SCAN single point (12 atoms, 360 k-points): 54 s on 4 vCPUs (Intel Xeon).", "Together these used 14 vCPU-minutes."]}}